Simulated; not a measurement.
{"formula": "CsKNpS3", "space_group": "C2/c", "property": "effective masses", "method": {"name": "r²SCAN+rVV10 without spin–orbit coupling or phonons, as the bare bands' conductivity masses, averaged over each edge's carriers at 300 K", "program": "The DFT code and BoltzTraP2 26.3.1"}, "notes": ["A carrier's mass is the harmonic mean over directions.", "The distance to the next band is the least at one k-point, among the states within 0.1 eV of the edge.", "A density-of-states mass is that of one band with both spins which would hold as many carriers.", "The moments are held in their order, which a real crystal may have lost at 300 K. Another order, even of nearly the same energy, can halve or double a heavy mass.", "In reality an actinide's 5f bands are much changed by spin–orbit coupling and by correlation, which are left out, so the figures for any edge that is made of them are only a rough guide.", "Coordinates of k are in the reciprocal axes of the conventional cell.", "The remaining notes are on the crystal's structure and ground state.", "A partly filled 5f shell has several states in r²SCAN, and a calculation can end in one that is up to 0.1 eV per atom above the lowest, with another gap and another ranking of the magnetic orders.", "The ground state's moments on neptunium are the spins alone, without the orbital moments that spin–orbit coupling brings. The real moments on neptunium, and their order, may be quite different, or they may vanish.", "r²SCAN puts the filled 5f levels of neptunium too high and the empty ones too low, so the real gap may be much wider than r²SCAN's.", "r²SCAN+rVV10 can choose the wrong magnetic order, or give one to a crystal that really has none."], "caution": "Some of these results are doubtful; see the notes after them.", "values": {"electron_mass_mₑ": 9.4, "electron_masses_by_direction_mₑ": {"at 8° from c": 4.0, "along b": 27, "at 8° from the normal to the bc plane": 28}, "electron_density_of_states_mass_mₑ": 7.4, "effective_density_of_conduction_states_at_300_K_per_cm3": 5.1e+20, "conduction_bottom_at": "near k = (0.33, 1, 0.2)", "distance_to_the_next_conduction_band_of_its_spin_eV": 0.03, "distance_to_the_conduction_bottom_of_the_other_spin_eV": 1.12, "hole_mass_mₑ": 5.3, "hole_masses_by_direction_mₑ": {"at 5° from c": 2.4, "along b": 12, "at 5° from the normal to the bc plane": 14}, "hole_density_of_states_mass_mₑ": 4.5, "effective_density_of_valence_states_at_300_K_per_cm3": 2.4e+20, "valence_top_at": "near k = (0.58, 0, −0.35)", "distance_to_the_next_valence_band_of_its_spin_eV": 0.0, "distance_to_the_valence_top_of_the_other_spin_eV": 0.69}, "structure": {"cell": {"a": 7.491, "b": 15.231, "c": 7.275, "beta": 102.09}, "sites": [["Cs", "4e", 0, 0.2529, 0.25], ["K", "4e", 0, 0.581, 0.25], ["Np", "4e", 0, 0.9453, 0.25], ["S", "4e", 0, 0.78, 0.25], ["S", "8f", 0.2194, 0.0438, 0.5052]], "relaxed_in": "r²SCAN+rVV10", "starting_structure": "a calculated one from the Alexandria database"}, "ground_state": {"method": "r²SCAN+rVV10", "program": "dft", "energy_above_hull_meV_per_atom": 96, "magnetic_order": "ferromagnetic", "kind_of_order_is_decided_in_this_method": false}, "notes_on_the_results": {"notes": ["HSE06 puts the conduction bottom at zone-boundary point k = (0, 1, 0), so the electrons' masses may differ from these.", "The gap of these bands, 0.89 eV, is well under HSE06's, 2.20, so their edges may be other states than the real ones, or have other shapes.", "The remaining notes are on the crystal's structure and ground state.", "The magnetic order is undecided, since the lowest states are too close to rank with confidence.", "The gap depends on the order: in r²SCAN+rVV10 and on the same k-points, another state, with opposed spins and no net moment, has a gap that is 0.05 eV wider."], "on_the_method": {"known_error": "We have no test on magnets or on bands as narrow as its electrons' and holes', whose masses depend strongly on the functional, and whose real carriers often hop as small polarons."}}, "run_times": {"this_property": ["r²SCAN+rVV10 single point with band energies, 7 runs (12 atoms, 120 k-points, spin-polarised): from 63 s (bands at 1 k-point) to 3.3 min (bands at 320 k-points) on 16 vCPUs (Intel Xeon), summing to 13 min.", "BoltzTraP2, band interpolation and Boltzmann transport (12 atoms, 9 bands, 578 irreducible k-points): 20 s on 4 vCPUs (AMD EPYC).", "Together these used 3.5 vCPU-hours."]}}